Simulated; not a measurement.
{"formula": "RbMgF3", "space_group": "P6_3/mmc", "property": "point defect", "of": {"defect": "Ba on Rb's site", "site": ["Rb", "2b", 0, 0, 0.25]}, "method": {"name": "r²SCAN supercell at one k-point, searched from several starting structures in PBEsol, corrected for its size, and set against HSE06's band edges", "program": "VASP 6.6.1, with our DFT code for the band edges and the permittivity, and pydefect 0.10.1 for the correction"}, "notes": ["Charges from +1 to −1 were calculated, in a supercell of 90 atoms whose images lie 10.1 Å apart. There, at one mean-value k-point, away from Γ, VASP relaxed eleven defect structures with PBEsol, and then, with r²SCAN, the best at each charge that the defect held. A relaxation stops, often at its first step in the second functional, once it is predicted to gain under 4 meV more in the first or 8 meV in the second, and that gain is counted. One that runs out of steps may have up to 50 meV left. The size correction (after Kumagai and Oba) uses a static permittivity of 5.6 to 6.0 by axis. Of two sites it is on the one that is lowest at a charge of +1, by 0.11 eV in PBEsol. Its other charges were started only there, and on another site its levels may differ.", "The remaining notes are on the crystal's structure and ground state.", "The gap of a halide in r²SCAN is typically 25 to 35% too narrow, by our tests."], "caution": "Some of these results are doubtful; see the notes after them.", "structure": {"cell": {"a": 5.827, "c": 14.191}, "sites": [["Rb", "2b", 0, 0, 0.25], ["Rb", "4f", "1/3", "2/3", 0.0977], ["Mg", "2a", 0, 0, 0], ["Mg", "4f", "1/3", "2/3", 0.6528], ["F", "6h", 0.5202, 0.0404, 0.25], ["F", "12k", 0.1659, 0.3318, 0.5797]], "relaxed_in": "r²SCAN", "starting_structure": "a calculated one from the Materials Project"}, "values": {"host_band_gap_eV": 9.3, "stable_charges": [1, 0], "further_charges_may_be_stable": true, "transition_levels": [{"charges": "+1/0", "above_valence_band_eV": 8.67, "below_conduction_band_eV": 0.62, "kind": "electron localised at the defect"}], "formation_energy_with_fermi_level_at_valence_band_top_eV": {"+1": -6.97, "0": 1.7}, "formation_energy_with_fermi_level_in_mid_gap_eV": -2.32, "growth_for_these_energies": {"favours_the_defect": "most", "chemical_potentials_from_elements_at_0_K_eV": {"Ba": -0.98, "Rb": -0.32}, "in_equilibrium_with": ["elemental Mg", "solid BaF₂ from the Materials Project", "solid Ba₂Mg₃F₁₀ from the Materials Project"]}, "unpaired_electrons": {"+1": 0, "0": 1}, "capture_of_a_carrier": {"charge_before": 0, "captures": "hole", "zero_phonon_line_eV": 8.67, "relaxation_energy_eV": 1.65, "mean_phonon_energy_meV": 41, "huang_rhys_factor": 40.7, "classical_barrier_to_nonradiative_capture_eV": 7.47, "emission_peak_if_radiative_eV": 7.02, "emission_width_at_300_K_eV": 0.75}}, "ground_state": {"method": "r²SCAN", "program": "our DFT code", "energy_above_hull_meV_per_atom": 0, "magnetic_order": "none"}, "notes_on_the_results": {"notes": ["Aligned by the mean electrostatic potential, HSE06's valence-band top lies 1.10 eV below r²SCAN's, and its conduction-band bottom 0.19 eV above r²SCAN's, whose gap is 8.00 eV with the supercell's settings. Unless it is said below, a deep level stays put while those edges move, so its depth changes by that edge's shift.", "At the level (+1/0) the electron is localised on a single Ba (one with 12 F neighbours). Its energy is taken from the orbital that it fills, in the distorted cell with that orbital empty, since r²SCAN would spread it out, and moves with the conduction-band bottom from r²SCAN to HSE06. It isn't known whether the defect can turn negative, since no starting structure put a second electron into the first one's distortion.", "At a charge of +1, it has 12 F at 2.81 to 2.87 Å and 2 Mg at 3.56 to 3.59 Å, where Rb had 12 F at 2.93 Å and 2 Mg at 3.55 Å. At a charge of 0 the defect has the localised electron. 62% of its orbital is on one Ba, with 6% on one F nearby. The Ba's 12 bonds to F, of 2.81 to 2.87 Å, change by between −0.03 and +0.64 Å.", "At a charge of 0 the defect can capture a hole from the valence-band top, which frees 8.67 eV. The atoms then move, by 3.7 amu^½ Å in mass-weighted distance, and give 1.65 eV to phonons, so the emission peaks at 7.02 eV. Of that relaxation, 0.50 eV is the correction for the cell's size, mostly for the ions' polarisation beyond it. The motion and its forces are only those within the cell. By the forces that set off that motion, the phonons' mean energy is 41 meV, and so the Huang–Rhys factor is 41. That makes the band 0.61 eV wide at half its height in the cold, and 0.75 eV at 300 K. The two states' parabolas cross 7.5 eV up, which is the classical barrier to capture without light. Any error in HSE06's gap passes into these energies. Stiff modes rule the phonons' mean energy, so the Huang–Rhys factor is a lower bound. The hole is taken from its band's edge, though by this method it first traps itself in this crystal, by 1.78 eV, which would lower the zero-phonon line by as much. In our tests in GaN, this method's emission peaks were 0.15 to 0.9 eV too low.", "At a charge of −1 the extra electrons spread widely from each of the search's usual starting structures that settled in PBEsol, whose conduction band lies too low. So four distorted starting structures were relaxed again at a k-point where that band lies 0.90 eV higher. None gave a settled structure with those electrons localised in the gap. A DX centre isn't ruled out.", "F₂ is taken as no richer than at 1000 K and 1 bar, and all else is at 0 K. With the Fermi level less than 6.97 eV above the valence-band top its energy is below zero, so it would form until it had pushed the Fermi level back.", "Only the nearest neighbours are listed, so longer bonds may be left out. HSE06 often makes so wide a gap too narrow, by a few tenths of an eV or, in the widest, by over 2 eV, so levels may lie further from one edge or both than is given, and one just inside the true gap may be missed. The edges' error also passes into the formation energies of charged states, and of those with a shallow or localised carrier.", "Another form of this crystal is 4 meV per atom lower, so this one may be unstable to a distortion that this supercell can't hold."], "on_the_method": {"known_error": "Twenty donors' levels were 0.15 eV from measured ones on average, but the seven deeper than 0.1 eV were 0.4 off and the worst 1.4; formation energies were 0.5 eV off for Schottky and Frenkel pairs, nearly all in halides, and a like calculation of neutral oxygen vacancies was 0.8 eV off."}}, "run_times": {"this_property": ["Our DFT code, r²SCAN single point (30 atoms, 32 k-points): 17 s on 4 vCPUs (AMD EPYC).", "Our DFT code, HSE06 single point (30 atoms, 32 k-points): 97 s on 16 vCPUs (AMD EPYC).", "Our DFT code, r²SCAN single point with band energies (30 atoms, 50 k-points, bands at 4 k-points): 20 s on 4 vCPUs (AMD EPYC).", "Our DFT code, r²SCAN DFPT Γ-point phonons, permittivity and Born charges with their ground state (30 atoms, 32 k-points, further k-points of its own for the field's response): 47 s on 16 vCPUs (AMD EPYC).", "pydefect, finite-size charge corrections, 15 runs: 2 to 4 s each on 4 vCPUs (AMD EPYC), summing to 42 s.", "Its runs, timed or not, include those on the perfect crystal, and any on an element, but not those behind its hull of competing phases."]}}